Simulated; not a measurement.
{"formula": "Ag2CdO4", "space_group": "I4_1/a", "property": "point defect", "of": {"defect": "C on O's site"}, "method": {"name": "HSE06 supercell at one k-point, with the atoms held where r²SCAN left them after a search in PBEsol, and corrected for its size", "program": "VASP 6.6.1, with our DFT code for the band gap and the permittivities, and pydefect 0.10.1 for the correction", "known_error": "Only two deep acceptors' levels were checked, which were 0.06 and 0.13 eV deeper than measured."}, "notes": ["Charges from +2 to −2 were calculated, in a supercell of 70 atoms whose images lie 10.0 Å apart. There, at one mean-value k-point, away from Γ, VASP relaxed 16 defect structures with PBEsol, and then, with r²SCAN, the best at each charge that the defect held. A relaxation stops, often at its first step in the second functional, once it is predicted to gain under 4 meV more in the first or 8 meV in the second, and that gain is counted. One that runs out of steps may have up to 50 meV left. The size correction (after Kumagai and Oba) uses a static permittivity of 11.9 to 16.8 by axis.", "Each charge's spin was chosen at a k-point that splits degenerate levels, and in PBEsol unless another came close there, so a higher one may be the true one. Only the nearest neighbours are listed, so longer bonds may be left out.", "The remaining notes are on the crystal's structure and ground state.", "The gap of an oxide of Zn, Cd, In or tetravalent Sn in r²SCAN is often half the real one."], "caution": "Some of these results are doubtful; see the notes after them.", "structure": {"origin_choice": 2, "cell": {"a": 5.874, "c": 10.033}, "sites": [["Ag", "8c", 0, 0, 0], ["Cd", "4b", 0, 0.25, 0.625], ["O", "16f", 0.1541, 0.0503, 0.8245]], "relaxed_in": "r²SCAN", "starting_structure": "a guess, made by putting other elements into another crystal's structure, and relaxing or resizing it with learned potentials"}, "values": {"host_band_gap_eV": 2.15, "stable_charges": [1, 0, -1], "transition_levels": [{"charges": "+1/0", "above_valence_band_eV": 1.51, "below_conduction_band_eV": 0.64}, {"charges": "0/-1", "above_valence_band_eV": 1.85, "below_conduction_band_eV": 0.3}]}, "ground_state": {"method": "r²SCAN", "program": "our DFT code", "energy_above_hull_meV_per_atom": 0, "magnetic_order": "none"}, "notes_on_the_results": {"notes": ["VASP then ran HSE06 on three of the defect's structures and on the perfect cell, with the atoms held. Those are the states that were stable in r²SCAN or might become so, and the hybrid hasn't tested any other charge. The valence-band top is the perfect cell's highest level, moved by r²SCAN's step from its k-point to the true top, and the gap of 2.2 eV is HSE06's by our DFT code.", "As the Fermi level rises through the gap, the defect's charge goes from +1 to 0, then −1. (+1/0) lies 1.51 eV above the valence-band top and 0.64 eV below the conduction-band bottom. (0/−1) lies 1.85 eV above the valence-band top and 0.30 eV below the conduction-band bottom.", "Counting from the valence-band top, the study from r²SCAN's energies, in the same gap, has (+1/0) at 1.73 eV; (0/−1) at 1.92 eV.", "At a charge of −1, with one unpaired electron and 65% of the atoms' spin on one Ag and one O, it has 1 O at 1.23 Å, 2 Ag at 2.07 Å and 1 Cd at 2.35 Å, where O had 2 Ag at 2.00 Å and 1 Cd at 2.40 Å, and lies 0.3 Å off the site, and one O atom has moved 1.8 Å towards the defect's site. At a charge of 0, with two unpaired electrons and 57% of the atoms' spin on two Ag and two O, it has 1 O at 1.22 Å, 2 Ag at 2.03 to 2.08 Å and 1 Cd at 2.48 Å, where O had 2 Ag at 2.00 Å and 1 Cd at 2.40 Å, and one O atom has moved 1.6 Å towards the defect's site. At a charge of +1, with one unpaired electron and 56% of the atoms' spin on one O and one Ag, it has 1 O at 1.18 Å and 2 Ag at 1.98 Å, where O had 2 Ag at 2.00 Å and 1 Cd at 2.40 Å (of which 1 Cd is now 2.99 Å away), and lies 0.5 Å off the site, and one O atom has moved 2.4 Å towards the defect's site.", "At a charge of 0, HSE06 leaves a force of 1.8 eV/Å, net of any in the perfect cell, on an atom, so that state might gain up to some tenths of an eV by relaxing."]}, "run_times": {"this_property": ["Our DFT code, r²SCAN single point (14 atoms, 4×4×4 k-mesh): 5 s on 4 vCPUs (AMD EPYC).", "Our DFT code, HSE06 single point with band energies (14 atoms, 5×5×5 k-mesh, bands at 2 k-points): 81 s on 16 vCPUs (AMD EPYC).", "Our DFT code, r²SCAN single point with band energies (14 atoms, 5×5×5 k-mesh, bands at 4 k-points): 9 s on 4 vCPUs (AMD EPYC).", "Our DFT code, r²SCAN DFPT Γ-point phonons, permittivity and Born charges with their ground state (14 atoms, 128 k-points, further k-points of its own for the field's response): 59 s on 16 vCPUs (AMD EPYC).", "pydefect, finite-size charge corrections, 18 runs: 2 to 3 s each on 4 vCPUs, summing to 44 s.", "Its runs, timed or not, include those on the perfect crystal, and the semilocal search for the defect's structures."]}}